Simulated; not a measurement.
{"defect": "a vacancy of O", "place": "0.1 Å into the amorphous ZrO₂ from interface 3, the second interface of SiO₂ with ZrO₂", "stack": "ZrO₂/SiO₂ on Si(001)", "series": ["the O vacancy in a stack of ZrO₂/SiO₂ on Si(001), by its depth at interface 3, the second interface of SiO₂ with ZrO₂"], "model": "The clean cell has 289 atoms and is 10.9 × 10.9 Å in the plane. It repeats 16 Å of Si, 6 Å of amorphous SiO₂, 10 Å of amorphous ZrO₂ and 6 Å of amorphous SiO₂, with no vacuum. The cell is a periodic stack of 16 Å of Si(001), at its own r²SCAN lattice in the plane, and 10 Å of amorphous ZrO₂, of about 5.5 g/cm³, with 6 Å of amorphous SiO₂ between them on each side. The channel's two faces have 24 Si–O and 4 Si–H bonds, and 2 Si–Si between their own atoms. The film has just enough oxygen to close every shell. The learned potentials NEP89 and PET-MAD melted the film and cooled it over about 160 ps, with restraints that kept the faces' chosen bonds, the layers and a small dipole, and kept it from crystallising. It was chosen from several such quenches for a clean gap and a weak field in the channel, in r²SCAN, as HfO₂/SiO₂ on Si(001), whose elements were then changed. r²SCAN made and undid 12 defects in it, to let it settle, and relaxed its atoms and its period. A real interface has many local structures, and this is only one model.", "method": "Plane-wave PAW DFT in our DFT code, with waves that fade out about a cutoff of 510 eV and end at 561, the one k-point (¼, ¼, ¼) and 0.01 eV of Gaussian smearing. The meta-GGA r²SCAN and the screened hybrid HSE06 each relaxed all the atoms, at a fixed lattice. The learned potential PET-MAD, which knows no charge, relaxed 44 starts near this site and proposed 12 forms. Rough neutral single points, and then the relaxed states' orbitals, suggested which charges could be stable with the Fermi level between about -1.6 and 2.7 eV on HSE06's scale below. No charge past ±4 was tried, nor past ±2 in a cell that differs from the clean one only by an O atom or an added H. r²SCAN relaxed the likeliest forms, and some that were built by rule, with the charge +2, +1 or 0. In each charge that it held, it also relaxed any new form among the lowest two that another learned potential found from those forms and 32 or more distortions. That search had two rounds, whose starts and forms are counted together, repeats included. The second had more and other distortions, and handed up to twice as many forms to r²SCAN. HSE06 relaxed the lowest of them and further starts, with the charge +2, +1 or 0. Each charge's lowest state was then solved again, in every functional, with a free spin and a search for lower electronic states. A charge counts only if it stays at the defect. Its periodic images are removed by this study's own solution of Komsa and Pasquarello's model, with a Gaussian charge and a fitted dipole between layers of calculated permittivity, lined up at the far atoms. As a check, HSE06 relaxed each state again in a cell of twice the area, without that search. A layer's band edges are calculated apart, in the same functional on a k-mesh, and lined up by the potential at its inner atoms. They are the bulk material's, and lack a thin layer's confinement, though a monolayer's are those of the lone sheet. A crystal's have r²SCAN's shift from spin–orbit coupling, which nothing else has, and a glass's lie in the tails of its bands. No energy has vibrations or temperature.", "known_errors": "Against 10 measured levels of dangling bonds at Si and SiC under SiO₂, HSE06 was 0.58 eV off on average (28% of the gap). That failed our check, as it did no better between like cases than predicting no change. On Si its +1/0 levels were on average 0.31 eV too low (28%), and its 0/−1 levels 0.13 eV too high (12%). On SiC those of a C adatom over a second-layer C, which may not be the measured centre, were 2.01 eV too high (62%). Against 46 measured levels of main-group defects in bulk crystals, placed in the middle of such stacks' channels, HSE06 gave a value for 43, and was 0.13 eV off on average (7% of the gap). That missed our marks, but beat predicting no change between like cases. Against 24 measured levels of transition metals placed likewise, HSE06 was 0.18 eV off on average (13% of the gap). That passed our check. Against 9 measured levels in insulators, which are less surely assigned, HSE06 gave a value for 7, and was 0.54 eV off on average (8% of the insulator's calculated gap), mostly too low. That missed our marks, but beat predicting no change between like cases. Against 36 measured valence offsets at insulators, HSE06 was 0.73 eV off on average (36% of their size), mostly too low. That missed our marks, but beat predicting no change between like cases. HSE06's isotropic hyperfine couplings were a median of 22% from 9 measured ones. That missed our marks, but beat predicting no change between like cases. This stack's HSE06 barrier for holes from Si into amorphous SiO₂, as a mean over its interfaces, is 0.61 eV (14%) under the median of 4 laboratories' measurements. This stack's HSE06 barrier for electrons from the valence edge of Si into amorphous SiO₂, as a mean over its interfaces, is 0.63 eV (15%) under the median of 2 laboratories' measurements. A 4×4 k-mesh moved r²SCAN's formation energies of seven defects by up to 0.03 eV (about 1%) in a stack on Si that is 12 Å wide, and a Si vacancy's by 0.18 eV (about 5%) in one of 11 Å. The search for forms had one round unless the method says two, and it can miss a lower one, above all in a glass. After one round, a harder search put some charge over 0.1 eV lower in r²SCAN in 18 of 70 random defects, by 0.55 eV on average (19% of those formation energies) and up to 1.3. After two, a third round did so in 8 of 50 others, by 0.47 eV on average (23% of those formation energies) and up to 1.0. A state with fewer than two unpaired electrons had our DFT code's light search for lower electronic states, and its standard one lowered none of 180 such states. In 139 defects, VASP's r²SCAN levels on the same structures differed by 0.02 eV on average (0.8% of the first layer's HSE06 gap).", "notes": ["No vacancy was annealed. An ionic glass can close up around an ionised one, so charge +2 may reach lower forms, which would raise its levels. In two bulk cells of amorphous IGZO, anneals gained 0.5 to 0.9 eV, though much of that may have been the glass's own ageing.", "The defect may have further levels in its own layer's wider gap, since a charge whose orbital lies in the bands of Si can't be kept on it here.", "At a level outside the gap of Si, one of the two charges would in time give its carrier to those bands. It stays at the defect here, since this thin cell's gap is wider or its own atoms hold it."], "conventions": "Edges, levels and orbitals count from each functional's own valence edge of Si, where that layer comes nearest to the defect. A formation energy has the Fermi level there, and exchanges atoms with O₂ molecules. Atoms keep their numbers in the clean stack. The near atoms' places count from the defect's centre, with z across the layers. Each is at its periodic image nearest that, so a bond may cross the cell's edge. An IAO charge is an atom's charge in our DFT code's intrinsic atomic orbitals. A distortion includes any shift of whole layers against each other, which so small a cell can exaggerate.", "the_site_in_the_clean_stack_in_HSE06": {"atoms": [{"atom": "O235", "bonds_angstrom": ["Si 1.601", "Zr 2.091", "Zr 2.252"], "bond_angles_degrees": [94.5, 125.0, 139.4], "iao_charge": -0.88}], "distances_between_its_neighbours_angstrom": [3.19, 3.43, 3.47]}, "band_edges_eV": {"HSE06": {"Si": {"valence": 0.0, "conduction": 1.13}, "amorphous ZrO₂": {"valence": -3.3, "conduction": 1.77}, "amorphous SiO₂": {"valence": -3.85, "conduction": 3.62}}, "HISS": {"Si": {"valence": 0.0, "conduction": 1.41}, "amorphous ZrO₂": {"valence": -3.71, "conduction": 2.15}, "amorphous SiO₂": {"valence": -4.37, "conduction": 4.17}}, "TASK": {"Si": {"valence": 0.0, "conduction": 1.0}, "amorphous ZrO₂": {"valence": -3.06, "conduction": 1.61}, "amorphous SiO₂": {"valence": -3.62, "conduction": 4.88}}, "r²SCAN": {"Si": {"valence": 0.0, "conduction": 0.76}, "amorphous ZrO₂": {"valence": -2.83, "conduction": 1.16}, "amorphous SiO₂": {"valence": -3.26, "conduction": 3.1}}, "G₀W₀ from HSE06, in the bulk crystal, on HSE06's scale, with no like correction to the defect's levels": {"known_error": "G₀W₀'s edges aren't shown to be better than the hybrids'. It has no vertex terms or vibrations, its gap of Si is 1.41 eV, or 26% over the 1.12 measured at room temperature, and a start from r²SCAN made seven crystals' gaps 6 to 15% narrower.", "Si": {"valence": -0.55, "conduction": 0.86}}}, "lowest held charges as the Fermi level rises through the gap of Si": {"HSE06": ["+2", "0"], "HISS": ["+2", "0"], "TASK": ["+2", "0"], "r²SCAN": ["0"]}, "charge_transition_levels": [{"charges": "+2/+1", "eV": {"HSE06": 1.1, "HISS": 1.25, "TASK": 0.92, "r²SCAN": 0.75}, "against Si": {"in the gap": ["HSE06", "HISS", "TASK", "r²SCAN"]}, "in_HSE06": {"both_charges_can_be_the_lowest": false, "mass_weighted_distortion_angstrom_root_u": 3.6, "from the edges of Si, eV": {"over_valence": 1.1, "under_conduction": 0.03}, "from the edges of amorphous ZrO₂, eV": {"over_valence": 4.39, "under_conduction": 0.67}, "from the edges of amorphous SiO₂, eV": {"over_valence": 4.95, "under_conduction": 2.53}, "eV in a cell of twice the area": 1.09}}, {"charges": "+2/0", "eV": {"HSE06": 0.19, "HISS": 0.35, "TASK": 0.08, "r²SCAN": -0.1}, "against Si": {"in the gap": ["HSE06", "HISS", "TASK"], "under the valence edge": ["r²SCAN"]}, "in_HSE06": {"both_charges_can_be_the_lowest": true, "mass_weighted_distortion_angstrom_root_u": 9.5, "note": "The two charges differ in their bonds, so the distortion and any relaxation energy include that rebonding, which may have a barrier.", "from the edges of Si, eV": {"over_valence": 0.19, "under_conduction": 0.94}, "from the edges of amorphous ZrO₂, eV": {"over_valence": 3.48, "under_conduction": 1.58}, "from the edges of amorphous SiO₂, eV": {"over_valence": 4.04, "under_conduction": 3.44}, "eV in a cell of twice the area": 0.19}}, {"charges": "+1/0", "eV": {"HSE06": -0.73, "HISS": -0.55, "TASK": -0.76, "r²SCAN": -0.94}, "against Si": {"under the valence edge": ["HSE06", "HISS", "TASK", "r²SCAN"]}, "in_HSE06": {"both_charges_can_be_the_lowest": false, "mass_weighted_distortion_angstrom_root_u": 9.0, "note": "The two charges differ in their bonds, so the distortion and any relaxation energy include that rebonding, which may have a barrier.", "from the edges of Si, eV": {"over_valence": -0.73, "under_conduction": 1.85}, "from the edges of amorphous ZrO₂, eV": {"over_valence": 2.57, "under_conduction": 2.49}, "from the edges of amorphous SiO₂, eV": {"over_valence": 3.12, "under_conduction": 4.35}, "eV in a cell of twice the area": -0.71}}], "U = E(q+1) + E(q−1) − 2E(q), in eV, by q": {"+1": {"HSE06": -1.82, "HISS": -1.81, "TASK": -1.69, "r²SCAN": -1.69}}, "charge_states": [{"charge": "+2", "formation_energy_eV": {"HSE06": 5.0, "HISS": 5.14, "r²SCAN": 5.75}, "in_HSE06": {"net_spin_moment_mu_B": 0, "atoms": [{"atom": "Si181", "bonds_angstrom": {"O267": 1.618, "O159": 1.622, "O209": 1.628, "O210": 1.69}, "bond_angles_degrees": [91.5, 105.3, 107.5, 108.1, 119.4, 125.9], "iao_charge": 1.76, "iao_charge_in_the_clean_stack": 1.77}, {"atom": "Zr278", "bonds_angstrom": {"O157": 1.939, "O184": 1.966, "O226": 2.114, "O191": 2.219, "O186": 2.257, "O145": 2.266}, "iao_charge": 1.65, "iao_charge_in_the_clean_stack": 1.66}, {"atom": "Zr202", "bonds_angstrom": {"O233": 1.956, "O188": 1.995, "O167": 2.036, "O191": 2.118, "O226": 2.133, "O133": 2.444}, "iao_charge": 1.58, "iao_charge_in_the_clean_stack": 1.6}], "distances_across_the_defect_angstrom": {"Zr278–Zr202": 3.39, "Si181–Zr202": 4.28, "Si181–Zr278": 4.37}, "new_bonds_angstrom": {"Si181–O210": 1.69}, "largest_move_of_a_host_atom_angstrom": {"within 5 Å": 0.92, "beyond": 0.37}, "included_correction_for_periodic_images_eV": -0.25, "near_atoms_angstrom": {"O226": [-0.35, 1.35, -1.55], "Zr278": [-0.93, 1.92, 0.4], "O191": [-2.26, 0.26, -0.21], "Zr202": [-1.27, -0.54, -1.9], "O267": [0.8, -2.11, 0.7], "Si181": [2.13, -1.19, 0.62], "O159": [2.31, -0.72, -0.92], "O209": [1.94, -0.07, 1.78], "O145": [1.21, 2.53, 0.86], "O188": [0.18, -1.87, -2.26], "O133": [-1.52, -2.5, -0.47], "Si224": [-0.68, -2.84, 0.91], "O157": [-1.02, 1.81, 2.34], "O194": [-0.04, -0.77, 3.25], "O232": [-1.5, -2.56, 2.23], "Si228": [1.57, -0.53, 3.36], "Zr148": [2.05, -1.47, -2.96], "O167": [-1.34, 0.37, -3.72], "O186": [-3.13, 2.41, 0.55], "O184": [-1.09, 3.87, 0.15], "O233": [-2.85, -1.48, -2.57], "O210": [3.72, -1.75, 0.69]}}, "change of HSE06's formation energy in a cell of twice the area, eV": -0.03}, {"charge": "+1", "formation_energy_eV": {"HSE06": 6.1, "HISS": 6.39, "r²SCAN": 6.5}, "in_HSE06": {"net_spin_moment_mu_B": 1, "atoms": [{"atom": "Si181", "bonds_angstrom": {"O267": 1.61, "O159": 1.623, "O209": 1.628, "O210": 1.7}, "bond_angles_degrees": [90.9, 106.7, 107.0, 110.2, 120.1, 122.3], "iao_charge": 1.75, "iao_charge_in_the_clean_stack": 1.77}, {"atom": "Zr278", "bonds_angstrom": {"O157": 1.954, "O184": 2.069, "O226": 2.129, "O191": 2.185, "O186": 2.282, "O145": 2.391}, "iao_charge": 1.46, "iao_charge_in_the_clean_stack": 1.66}, {"atom": "Zr202", "bonds_angstrom": {"O233": 2.01, "O188": 2.022, "O167": 2.092, "O191": 2.1, "O226": 2.164, "O133": 2.467}, "iao_charge": 1.43, "iao_charge_in_the_clean_stack": 1.6}], "distances_across_the_defect_angstrom": {"Zr278–Zr202": 3.2, "Si181–Zr202": 4.19, "Si181–Zr278": 4.3}, "new_bonds_angstrom": {"Si181–O210": 1.7}, "largest_move_of_a_host_atom_angstrom": {"within 5 Å": 0.93, "beyond": 0.37}, "hirshfeld_spins": {"Zr278": 0.39, "Zr202": 0.3}, "hyperfine_couplings_MHz": [{"atom": "Zr278", "isotope": "Zr-91", "isotropic": -25.8, "principal_values": [-57.4, -18.3, -1.6]}, {"atom": "Zr202", "isotope": "Zr-91", "isotropic": -8.5, "principal_values": [-32.0, -3.6, 10.3]}, {"atom": "Zr136", "isotope": "Zr-91", "isotropic": -14.6, "principal_values": [-15.5, -15.0, -13.2]}, {"atom": "O226", "isotope": "O-17", "isotropic": -1.9, "principal_values": [-8.9, 0.4, 2.9]}], "localised_orbitals": [{"eV": 0.37, "spin": "up", "filling": 1.0, "share_on_the_near_atoms": 0.85, "largest_shares": {"Zr278": 0.32, "Zr202": 0.24, "O226": 0.07, "O191": 0.07}}], "included_correction_for_periodic_images_eV": -0.05, "near_atoms_angstrom": {"Zr278": [-0.98, 1.76, 0.43], "Zr202": [-1.18, -0.49, -1.84], "O226": [-0.47, 1.54, -1.62], "O191": [-2.39, 0.25, -0.29], "O267": [0.88, -2.22, 0.75], "Si181": [2.12, -1.21, 0.62], "O159": [2.3, -0.74, -0.92], "O209": [1.96, -0.1, 1.8], "O145": [1.24, 2.5, 0.91], "O133": [-1.48, -2.51, -0.45], "O188": [0.21, -1.89, -2.25], "Si224": [-0.65, -2.87, 0.91], "O157": [-1.05, 1.8, 2.38], "O194": [-0.03, -0.78, 3.28], "O232": [-1.46, -2.58, 2.23], "Si228": [1.58, -0.55, 3.36], "Zr148": [2.05, -1.48, -2.96], "O184": [-1.1, 3.81, 0.15], "O167": [-1.3, 0.37, -3.75], "O186": [-3.17, 2.39, 0.57], "O233": [-2.75, -1.5, -2.6], "O210": [3.74, -1.75, 0.67]}}, "change of HSE06's formation energy in a cell of twice the area, eV": -0.03}, {"charge": "0", "formation_energy_eV": {"HSE06": 5.37, "HISS": 5.84, "r²SCAN": 5.56}, "in_HSE06": {"net_spin_moment_mu_B": 0, "atoms": [{"atom": "Si181", "bonds_angstrom": {"O267": 1.667, "O209": 1.68, "O159": 1.688, "Zr278": 2.996, "Zr202": 3.215}, "iao_charge": 1.08, "iao_charge_in_the_clean_stack": 1.77}, {"atom": "Zr278", "bonds_angstrom": {"O157": 1.961, "O184": 2.054, "O226": 2.117, "O191": 2.221, "O186": 2.315, "O145": 2.323, "Si181": 2.996}, "iao_charge": 1.51, "iao_charge_in_the_clean_stack": 1.66}, {"atom": "Zr202", "bonds_angstrom": {"O233": 1.977, "O188": 2.007, "O167": 2.065, "O191": 2.084, "O226": 2.17, "O133": 2.525, "Si181": 3.215}, "iao_charge": 1.5, "iao_charge_in_the_clean_stack": 1.6}], "distances_across_the_defect_angstrom": {"Si181–Zr278": 3.0, "Si181–Zr202": 3.22, "Zr278–Zr202": 3.24}, "new_bonds_angstrom": {"Si181–Zr278": 3.0}, "largest_move_of_a_host_atom_angstrom": {"within 5 Å": 0.4, "beyond": 0.11}, "localised_orbitals": [{"eV": -1.6, "spin": "both", "filling": 1.0, "share_on_the_near_atoms": 0.73, "largest_shares": {"Si181": 0.32, "Zr278": 0.1, "O267": 0.07, "O209": 0.06}}], "included_correction_for_periodic_images_eV": 0.0, "near_atoms_angstrom": {"Si181": [1.08, -0.47, 0.36], "Zr278": [-0.88, 1.8, 0.4], "O267": [0.59, -2.02, 0.76], "Zr202": [-1.2, -0.46, -1.9], "O191": [-2.32, 0.26, -0.3], "O226": [-0.53, 1.59, -1.68], "O159": [2.24, -0.72, -0.84], "O209": [1.83, 0.04, 1.77], "O188": [0.2, -1.86, -2.23], "O145": [1.25, 2.6, 0.88], "O133": [-1.62, -2.52, -0.5], "Si224": [-0.8, -2.83, 0.9], "O157": [-1.03, 1.82, 2.35], "O194": [-0.05, -0.87, 3.29], "Si228": [1.57, -0.56, 3.27], "O232": [-1.64, -2.59, 2.23], "Zr148": [2.1, -1.47, -2.86], "O186": [-3.1, 2.41, 0.53], "O184": [-1.06, 3.83, 0.18], "O167": [-1.28, 0.39, -3.79], "O233": [-2.68, -1.49, -2.73]}}, "change of HSE06's formation energy in a cell of twice the area, eV": -0.02, "higher_forms_without_the_electronic_search": {"r²SCAN": [{"eV_higher": 0.9, "net_spin_moment_mu_B": 0, "new_bonds_angstrom": {"Si181–O188": 1.92, "Si198–O209": 1.63}, "broken_bonds_angstrom": {"Si181–O209": 2.95, "O192–Si198": 3.04}}, {"eV_higher": 2.29, "net_spin_moment_mu_B": 0, "new_bonds_angstrom": {"Si181–O210": 1.72}}]}}], "to_add_to_HSE06's_formation_energies_eV": {"with O from amorphous ZrO₂ that is in equilibrium with the element Zr": -5.16, "with O from amorphous SiO₂ that is in equilibrium with the element Si": -4.29}, "agreement_of_the_functionals": {"formation_energies_of_one_sign": "3 of 3"}, "run_times": ["r²SCAN relaxation in our DFT code, 14 runs (288 to 289 atoms): 106 to 1,412 s each on 16 vCPUs (AMD EPYC, AMD EPYC 9755, Intel Xeon, Intel Xeon 6975P-C, Intel Xeon Platinum 8488C).", "search of the defect's forms with the learned potential PET-MAD, 2 runs (288 atoms): 311 to 477 s each on 16 vCPUs (AMD EPYC).", "r²SCAN single point with a search for lower states in our DFT code, 4 runs (288 to 289 atoms): 267 to 966 s each on 16 vCPUs (AMD EPYC, Intel Xeon 6975P-C).", "r²SCAN rough single points on the proposed forms in our DFT code, 3 runs (288 atoms): 176 to 197 s each on 16 vCPUs (Intel Xeon).", "relaxations with a learned potential, and not DFT, 6 runs (288 atoms): 6 to 18 s each on one shared H100.", "HSE06 relaxation in our DFT code, 4 runs (288 to 289 atoms): 494 to 1,100 s each on 32 vCPUs (AMD EPYC, AMD EPYC 9755).", "HSE06 single point with a search for lower states in our DFT code, 5 runs (288 to 289 atoms): 1,065 to 5,717 s each on 32 vCPUs (AMD EPYC, Intel Xeon).", "HISS single point with a search for lower states in our DFT code, 4 runs (288 to 289 atoms): 1,199 to 1,859 s each on 32 vCPUs (AMD EPYC).", "TASK single point with a search for lower states in our DFT code, 4 runs (288 to 289 atoms): 317 to 722 s each on 16 vCPUs (AMD EPYC).", "HSE06 relaxation in our DFT code, 4 runs (577 to 578 atoms): 57 to 113 s each on one H100."]}